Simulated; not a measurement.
{"formula": "Ac4AgO7", "space_group": "C2/m", "property": "relaxed structure and formation energy", "method": {"name": "r²SCAN", "program": "dft", "known_error": "On oxides and halides in our tests, it missed measured formation enthalpies by 0.07 eV per atom and volumes by 1% on average."}, "notes": ["The values with spin–orbit coupling rest on a further run, with no atom moved. All the others leave it out.", "The hull is built from a list of measured and predicted phases of these elements, in the same method. Most of those were relaxed by a learned potential and then loosely by DFT, which in a few left the potential's cell as it was.", "In our tests the cohesive energies of 22 transition metals missed by 0.4 eV per atom on average, and a compound carries its elements' errors in proportion.", "The states at the Fermi level are averaged over about 0.1 eV.", "A label such as Ac1 counts that element's sites, in the structure's order.", "The formation energy is relative to fcc Ag, fcc Ac and O₂ molecules.", "Our list of phases has no other structure of this formula, so none was compared.", "Actinium has no stable isotope, so this crystal is radioactive."], "caution": "Some of these results are doubtful; see the notes after them.", "structure": {"cell": {"a": 13.859, "b": 4.275, "c": 9.642, "beta": 133.31}, "sites": [["Ag", "2a", 0, 0, 0], ["Ac", "4i", 0.2521, 0, 0.844], ["Ac", "4i", 0.417, 0, 0.6159], ["O", "2b", 0, 0.5, 0], ["O", "4i", 0.0876, 0, 0.8873], ["O", "4i", 0.2036, 0, 0.5537], ["O", "4i", 0.3653, 0, 0.304]], "relaxed_in": "r²SCAN", "before_relaxation": {"source": "a calculated one from the Alexandria database", "space_group": "C2/m", "cell": {"a": 13.853, "b": 4.306, "c": 9.734, "beta": 133.19}, "sites": [["Ag", "2a", 0, 0, 0], ["Ac", "4i", 0.2509, 0, 0.8413], ["Ac", "4i", 0.4162, 0, 0.6132], ["O", "2b", 0, 0.5, 0], ["O", "4i", 0.0904, 0, 0.8885], ["O", "4i", 0.2026, 0, 0.5522], ["O", "4i", 0.3657, 0, 0.3068]]}}, "values": {"formation_energy_eV_per_atom": -3.07, "energy_above_hull_meV_per_atom": 7, "cohesive_energy_eV_per_atom": 6.14, "band_gap_eV": 0.0, "states_at_fermi_level_per_eV_per_atom": 0.05, "unenhanced_sommerfeld_coefficient_mJ_per_K2_per_mol_of_atoms": 0.12, "density_g_per_cm3": 9.01, "volume_Å3_per_atom": 17.32, "magnetic_order": "none", "formation_energy_with_spin_orbit_eV_per_atom": -3.067, "band_gap_with_spin_orbit_eV": 0.0, "states_at_fermi_level_with_spin_orbit_per_eV_per_atom": 0.05, "dimensions_of_bonding": 3, "is_polar": false, "nearest_neighbours_Å": {"Ag–O": 2.11, "Ac–O": 2.39}, "neighbours": {"Ag": "4 O (2 at 2.11 and 2 at 2.14 Å) and 4 Ac at 3.40 Å [AgO₄ square]", "Ac1": "7 O at 2.39 to 2.88 Å and 2 Ag at 3.40 Å [1 more O at 3.55 Å]", "Ac2": "8 O (5 at 2.51 to 2.58 and 3 at 2.92 to 3.03 Å) [AcO₈ cube]", "O1": "2 Ag at 2.14 Å (180° apart) and 4 Ac (2 at 2.64 and 2 at 3.03 Å)", "O2": "1 Ag at 2.11 Å and 5 Ac (1 at 2.59, 2 at 2.88 and 2 at 2.92 Å)", "O3 and O4": "4 Ac at 2.39 to 2.58 Å"}, "shortest_distances_of_other_pairs_Å": {"Ac–Ac": 3.72}, "lowest_mixture_of_other_formulas": [{"formula": "Ac2AgO4", "space_group": "I4/mmm", "share_of_atoms": 0.583, "formation_energy_eV_per_atom": -2.705, "structure_is_from": "Alexandria"}, {"formula": "Ac2O3", "space_group": "P-3m1", "share_of_atoms": 0.417, "formation_energy_eV_per_atom": -3.6, "structure_is_from": "the Materials Project"}], "energy_above_that_mixture_meV_per_atom": 7}, "notes_on_the_results": {"notes": ["DFT reaches this structure both by itself and after a learned potential has taken the relaxation's first steps. No distortion of lower symmetry was looked for, except any that an order of spins or orbitals brings, so the crystal may be unstable against one.", "Through its 4 O, Ag shares edges with 8 Ac, and corners with 2 Ag (Ag–O–Ag 180°) and 2 Ac. Through its 7 O, Ac1 shares a face with 1 Ac, edges with 2 Ag and 9 Ac, and corners with 1 Ag and 3 Ac. Through its 8 O, Ac2 shares a face with 1 Ac, edges with 2 Ag and 10 Ac, and corners with 3 Ac.", "No lower state came from starting with parallel or opposed spins.", "Its Fermi level lies about 0.8 eV below a gap of about 1.6 eV, with 1 hole between them for every 12 atoms.", "By the formula's charges, there are holes on its Ag or its anions, which r²SCAN may spread too far. So the real crystal may have moments or a gap, as most other salts with such holes do in our calculations."]}, "run_times": {"relaxation_and_ground_state": ["The learned potential PET-MAD, first guess at the structure, which DFT may not use (12 atoms): 13 s on 4 vCPUs (AMD EPYC).", "r²SCAN single point, 9 runs (12 atoms): from 7 s (81 k-points, light settings) to 97 s (81 k-points, spin-polarised, light settings) on 4 vCPUs, summing to 3.4 min.", "r²SCAN single point, 5 runs: from 27 s (12 atoms, 432 k-points) to 72 s (24 atoms, 60 k-points, spin-polarised, light settings) on 16 vCPUs (Intel Xeon), summing to 3.5 min.", "r²SCAN relaxation, 2 runs (12 atoms): 51 s (81 k-points, 7 steps) and 2.2 min (180 k-points, 9 steps) on 16 vCPUs (Intel Xeon).", "r²SCAN single point with band energies (12 atoms, 225 k-points, bands at 309 k-points): 47 s on 16 vCPUs (Intel Xeon).", "r²SCAN single point with density of states (12 atoms, 81 k-points, 648-point k-mesh for the density of states): 21 s on 16 vCPUs (Intel Xeon).", "r²SCAN+SOC single point with density of states (12 atoms, 81 k-points, 648-point k-mesh for the density of states): 2.5 min on 16 vCPUs (AMD EPYC).", "Together these used 3.0 vCPU-hours."]}}